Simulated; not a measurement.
{"formula": "YScMgCo", "space_group": "P4mm", "property": "magnetocrystalline anisotropy and orbital moments", "method": {"name": "r²SCAN with spin–orbit coupling, in the projected form, by second variation, summed by tetrahedra", "program": "dft", "known_error": "On 20 ferromagnetic metals in our tests, given their measured structures and orders, it had the measured easy direction for 16 and the anisotropy constant within a factor of two for 10, but another order can reverse its sign. r²SCAN has no unique form for spins that can tilt. On 60 random magnets with small cells, in the DFT code but with smearing, older PAW data and coarser k-meshes, the spin–orbit part in its multicollinear form, which we trust less, differed from the projected form's by a median of 21%, and had the other sign for 6. In the projected form, second variation came within 10% of self-consistent runs for 56 of the 58 of those that had both."}, "notes": ["The anisotropy is for 0 K, and includes the dipolar energy. We haven't tested the orbital moments against measurements.", "The remaining notes are on the crystal's structure and ground state.", "r²SCAN puts the magnetic metals Cr, Fe and Co too low in energy beside many of their compounds, so one that has been made can seem unstable, most of all where that element is among its competing phases.", "r²SCAN can give a metal moments that are too large, or that the real one lacks, and can choose the wrong order."], "caution": "Some of these results are doubtful; see the notes after them.", "structure": {"cell": {"a": 3.327, "c": 7.869}, "sites": [["Y", "1a", 0, 0, 0], ["Sc", "1a", 0, 0, 0.3982], ["Mg", "1b", 0.5, 0.5, 0.6806], ["Co", "1b", 0.5, 0.5, 0.2225]], "relaxed_in": "r²SCAN", "starting_structure": "a calculated one from the Alexandria database"}, "values": {"anisotropy_constant_MJ_per_m3": -0.036, "anisotropy_energy_meV_per_magnetic_atom": -0.02, "easy_plane_at_right_angles_to": "c", "direction_is_clear_of_the_k_point_error": false, "spin_magnetisation_T": 0.14, "orbital_moments_μB": {"spins along c": {"Y": -0.005, "Sc": -0.005, "Co": 0.052}, "spins along a": {"Y": -0.005, "Sc": -0.004, "Co": 0.056}}}, "ground_state": {"method": "r²SCAN", "program": "dft", "energy_above_hull_meV_per_atom": 31, "magnetic_order": "ferromagnetic"}, "notes_on_the_results": {"notes": ["Spin–orbit coupling is added to the collinear state by second variation. In r²SCAN the spin moments within atomic spheres are Y −0.10, Sc −0.17, Mg 0.07, Co 1.54 μB.", "The spins come out lying in the plane at right angles to c. Along c they cost 0.0196 meV per magnetic atom more, so K = −0.0360 MJ/m³, to within about 0.0393 from the k-points and how they are summed. K is too near its error, so which direction is easier isn't settled.", "In meV per magnetic atom, the energy along a less that along c is made of −0.0116 from spin–orbit coupling in second variation with smearing, −0.0013 from removing the smearing and −0.0066 from the dipolar fields between the atoms (without a sample's shape). Half the change in each element's spin–orbit energy is Y +0.0016, Sc +0.0003, Mg +0.0008, Co −0.0143. That splits what two elements cause together equally between them, and would add up to the first part if second order were exact.", "Orbital moments are means over a site's atoms, projected on orthogonalised (Löwdin) atomic orbitals, in second variation, and positive where parallel to the atom's spin.", "The anisotropy field 2|K|/M would be 0.64 T, but no field, magnetic hardness or energy product is given as a value, since K's sign isn't settled.", "The dipolar part is summed over the spin density of the run without spin–orbit coupling. It leaves out each atom's field on itself, taking an atom to be all the points that lie nearest to it. With touching spheres as the atoms, it would be −0.0068 meV per magnetic atom, in place of −0.0066.", "In its projected form, r²SCAN sees the spin density only along the direction that is being tested, so a tilt of the spins away from that direction has no exchange field.", "The finest k-mesh has 3,456 points. The directions' energies are summed on it by tetrahedra, which have no smearing but converge more slowly with the k-mesh. The density, the spin and orbital moments and the elements' shares have a Gaussian smearing of 0.1 eV. The PAW data and the cutoff, of 561 eV, are the defaults of the DFT code."]}, "run_times": {"this_property": ["r²SCAN single point (4 atoms, 432 k-points, spin-polarised): 44 s on 4 vCPUs (Intel Xeon).", "NumPy and SciPy, dipolar sum over the spin density: 4 s on 4 vCPUs (Intel Xeon).", "r²SCAN single point with force-theorem magnetic anisotropy, continued from the converged state (4 atoms, 432 k-points, 3,456-point k-mesh for the non-self-consistent bands, spin-polarised): 4.3 min on 4 vCPUs (Intel Xeon).", "Together these used 20 vCPU-minutes."]}}